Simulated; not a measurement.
{"formula": "Zr4GeSi", "space_group": "P4/mcc", "property": "surface energy and work function", "of": {"face": "(1 0 1)", "termination": "2 Zr, with GeSi at 0.39 Å beneath it as cut"}, "method": {"name": "r²SCAN on a slab", "program": "dft", "known_error": "In our r²SCAN tests, work functions were 0.2 eV too low on average and up to 0.7 (37 faces of 16 crystals), and five elements' mean surface energies within 21% of measurement; compounds' are untested."}, "notes": ["The surface stress is rough: in our test on one face of a metal, it went from 0.8 to 1.9 N/m with the mesh and the thickness.", "The slab is bare and stoichiometric. A learned potential (PET-OMat) chose its cut and starting positions, from which r²SCAN relaxed it. A reconstruction may have been missed, and no other thickness was tried."], "values": {"surface_energy_J_per_m2": 2.02, "work_function_eV": 3.32, "tensile_surface_stress_averaged_over_directions_N_per_m": 2.0, "outer_atoms_move_out_from_slab_middle_A": {"Zr": -0.15}}, "structure": {"cell": {"a": 6.651, "c": 5.349}, "sites": [["Zr", "8m", 0.1597, 0.3459, 0], ["Ge", "2a", 0, 0, 0.25], ["Si", "2c", 0.5, 0.5, 0.25]], "relaxed_in": "r²SCAN", "starting_structure": "a calculated one from the Alexandria database", "slab": {"atoms": 36, "thickness_A": 12.5, "surface_cell": {"a": 6.65, "b": 8.54, "gamma": 90.0}}}, "ground_state": {"method": "r²SCAN", "program": "dft", "energy_above_hull_meV_per_atom": 1, "magnetic_order": "none"}, "notes_on_the_results": {"notes": ["The cut breaks 31.7 Zr–Zr (2.95 to 3.58 Å), 7.0 Zr–Ge (2.87 Å), 7.0 Zr–Si (2.82 Å), 1.8 Ge–Ge (2.67 Å) and 1.8 Si–Si (2.67 Å) bonds per nm², for the two new faces together."]}, "run_times": {"this_property": ["The learned potential PET-OMat, first guess at the structure, which DFT may not use (12 atoms): 6 s on 4 vCPUs (Intel Xeon).", "The learned potential PET-OMat, screening and relaxations of candidate slabs, 4 runs (at most 112 atoms): from 31 s (1 face) to 2.9 min (13 faces) on 16 vCPUs (AMD EPYC), summing to 4.8 min.", "r²SCAN relaxation in a fixed cell, 5 runs (cell with vacuum): from 27 s (24 atoms, 36 k-points, 5 steps) to 2.7 min (36 atoms, 30 k-points, 5 steps) on 16 vCPUs, summing to 6.1 min.", "r²SCAN single point, 10 runs: from 14 s (12 atoms, 1,053 k-points) to 76 s (48 atoms, 45 k-points, cell with vacuum) on 16 vCPUs (AMD EPYC), summing to 6.3 min.", "Together these used 4.6 vCPU-hours.", "These runs were for 5 cuts of its faces together."]}}